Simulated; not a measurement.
{"formula": "NdFeO3", "space_group": "Pnma", "property": "relaxed structure and ground state", "method": {"name": "revPBE+D3", "program": "our DFT code", "in_general": "The crystal is relaxed with density functional theory in our DFT code, a plane-wave PAW code, using revPBE+D3, with spin. That is revPBE, a GGA functional, with the D3(BJ) correction for dispersion forces. DFT starts from a learned potential's guess (PET-MAD or PET-OMat) where that lies near the starting structure, and from the starting structure too where the guess goes far. A few collinear magnetic orders are tried wherever a moment survives, and the relaxation keeps the starting symmetry unless such an order lowers it. All this is at 0 K, for perfectly ordered crystals, without zero-point energy, spin–orbit coupling or a Hubbard U.", "caveats": ["Holding 4f in the core can leave false steps in formation energy against La and Lu, which keep it in the valence. We haven't measured them in revPBE+D3. A frozen 4f shell overstates the lanthanides' contraction. In our r²SCAN tests against measured cells, insulators' volumes were typically 2% too large with Pr or Nd and 1 to 2% too small with Dy to Tm, against 0.5% too large with Y, La or Lu.", "Our PAW files hold the 4f electrons of Nd in the core, as those of a trivalent ion, so its 4f moments and levels are left out unless a method treats that shell by name."]}, "notes": ["Nd is calculated as trivalent, with its 4f electrons held in the core, so their moment and levels are left out. Its PAW file is pslibrary's, regenerated by Quantum ESPRESSO 7.5's atomic code with an added f projector that was set by agreement with VASP.", "Holding 4f in the core can leave false steps in formation energy against La and Lu, which keep it in the valence. We haven't measured them in revPBE+D3. A frozen 4f shell overstates the lanthanides' contraction. In our r²SCAN tests against measured cells, insulators' volumes were typically 2% too large with Pr or Nd and 1 to 2% too small with Dy to Tm, against 0.5% too large with Y, La or Lu."], "structure": {"cell": {"a": 5.661, "b": 7.768, "c": 5.44}, "sites": [["Nd", "4c", 0.058, 0.25, 0.4858], ["Fe", "4a", 0, 0, 0], ["O", "4c", 0.4753, 0.25, 0.5902], ["O", "8d", 0.2033, 0.5476, 0.7036]], "relaxed_in": "revPBE+D3", "starting_structure": "a measured one from the Crystallography Open Database", "before_relaxation": {"space_group": "Pnma", "cell": {"a": 5.589, "b": 7.762, "c": 5.449}, "sites": [["Nd", "4c", 0.0491, 0.25, 0.4891], ["Fe", "4a", 0, 0, 0], ["O", "4c", 0.476, 0.25, 0.5866], ["O", "8d", 0.2051, 0.5459, 0.7045]]}}, "values": {"volume_Å3_per_atom": 11.96, "density_g_per_cm3": 6.89, "formation_energy_eV_per_atom": -2.339, "band_gap_eV": 0.7, "least_direct_gap_eV": 0.7, "magnetic_order_without_4f_moments": "antiferromagnetic", "net_spin_moment_without_4f_moments_μB_per_formula_unit": 0.0, "largest_atomic_spin_moment_without_4f_moments_μB": 3.57}, "measured": ["Measured at 293 K: a = 5.589 Å, b = 7.762 Å and c = 5.449 Å (Streltsov and Ishizawa, Acta Crystallographica B, 1999; COD 2003124). The relaxed volume is 1.2% larger. In the measured cell, the relaxed fractional coordinates put every atom within 0.06 Å of its measured place."], "notes_on_the_results": {"notes": ["Relaxed NdFeO₃: space group Pnma, 20 atoms in the primitive cell, 11.96 Å³ per atom, 6.89 g/cm³", "Neighbours: Nd has 8 O at 2.35 to 2.72 Å [1 more O at 3.17 Å]. Fe has 6 O (2 at 2.01, 2 at 2.02 and 2 at 2.05 Å) [FeO₆ octahedron]. O1 has 2 Fe at 2.01 Å (151° apart) and 2 Nd at 2.35 and 2.43 Å. O2 has 2 Fe at 2.02 and 2.05 Å (150° apart) and 3 Nd (1 at 2.39, 1 at 2.58 and 1 at 2.72 Å). The shortest Nd–Fe distance is 3.17 Å, Nd–Nd 3.82 Å and Fe–Fe 3.88 Å.", "Formation energy: −2.339 eV per atom, from double hcp Nd (space group P6_3/mmc), ferromagnetic bcc Fe (space group Im-3m) and O₂ molecules.", "Magnetism: antiferromagnetic, with no net moment. Spins are opposed in all of the Fe–Fe pairs at 3.88 Å and in all at 3.93 Å. The spins form alternating (110) layers, 2.3 Å apart. The pairs that O bridges at over 140° are Fe–O–Fe at 3.88 Å (151°) and 3.93 Å (150°), all opposed. The moments within atomic spheres, whose radii are about 0.4 of each atom's shortest bond and so grow with it, are Fe ±3.57 μB. Nd's 4f moment is left out, since its 4f electrons are held in the core.", "This is the lowest state found from 30 collinear starts. On one structure close to the final one, rougher runs with fewer k-points give the states these energies in meV per Fe, by the share of Fe–Fe pairs that are opposed: this order (all at 3.88 Å and all at 3.93 Å), −220; none at 3.88 Å and all at 3.93 Å, −119; half at 3.88 Å and half at 3.93 Å, −62; none at 3.88 Å and half at 3.93 Å, −53; parallel, 0. With each relaxed and with the full k-points, this state lies 177 meV per Fe below parallel spins. The list leaves out further states, from −41 up. In the list, the states at −119, −53 and 0 are metals.", "Band gap (revPBE+D3): 0.70 eV, direct, at the zone-boundary point k = (0, 0.5, 0.5). Here k is in the reciprocal axes of the conventional cell."]}, "run_times": {"this_calculation": ["The learned potential PET-OMat, first guess at the structure, which DFT may not use (20 atoms): 13 s on 4 vCPUs (AMD EPYC).", "Our DFT code, revPBE+D3 single point, 21 runs (20 atoms): from 8 s (90 k-points, light settings) to 38 s (96 k-points, spin-polarised, light settings) on 4 vCPUs (AMD EPYC), summing to 7.6 min.", "Our DFT code, revPBE+D3 single point, 19 runs (spin-polarised): from 19 s (20 atoms, 180 k-points) to 97 s (40 atoms, 48 k-points, light settings) on 16 vCPUs, summing to 13 min.", "Our DFT code, revPBE+D3 relaxation, 4 runs (20 atoms, spin-polarised): from 80 s to 4.6 min (both of those: 180 k-points, 10 steps) on 16 vCPUs (AMD EPYC), summing to 9.0 min.", "Our DFT code, revPBE+D3 single point with band energies, 2 runs (20 atoms, 180 k-points, spin-polarised): 30 s (bands at 166 k-points) and 46 s (bands at 32 k-points) on 16 vCPUs.", "s-dftd3, D3 dispersion energies at several volumes (20 atoms): 1 s on 4 vCPUs (Intel Xeon).", "Together these used 6.7 vCPU-hours."]}}